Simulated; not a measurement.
{"molecule": "InCl3(NHMe2)", "what": "The cross section and rate for the ionisation of trichloro(dimethylamine)indium by electrons, with its polarisability, in the gas", "formula": "C2H7Cl3InN", "ligands": {"NHMe2": "dimethylamine"}, "about": "Each species is calculated as one molecule in vacuum, in its lowest form found. Molecules are chosen to fill series, and some have never been made.", "series": ["The ions of MCl3(NHMe2), in the gas", "The ions of In(NHMe2)X3, in the gas", "The ions of InCl3L (L neutral), in the gas"], "method": {"structure": "The lowest form found of the neutral, a singlet, from starts that the learned potential OrbMol-v2 proposed. It was relaxed in ωB97X-D3(BJ), in PySCF.", "cross_section": "The binary-encounter-Bethe (BEB) model of Kim and Rudd (Phys. Rev. A 50, 3954), a formula with no fitted constant, on the binding and kinetic energies of Hartree–Fock orbitals from PySCF 2.15.1. Those are in def2-TZVP. The level with the largest share (95%) of the orbital that ωB97X-D3(BJ)'s ion lacks is moved to ωB97M-V's vertical ionisation energy, as is any that lies above that, and the others keep Hartree–Fock's energies, which are often too deep. The rates depend strongly on those levels, so they're rougher than the peak. It's the total over all the ions that a collision gives, but leaves out excitation followed by autoionisation. Orbitals of like energies are listed together. Atoms beyond Ne have that basis uncontracted, and SBKJC core potentials, after Huo and Kim (Chem. Phys. Lett. 319, 576). Ionisation from those cores is left out.", "on_G₀W₀'s_levels": "The same sum, on ωB97X-D3(BJ)'s orbitals in that basis, with their binding energies from PySCF's G₀W₀ (density-fitted, by analytic continuation), and with no level moved. Each estimates a band of the photoelectron spectrum, without spin–orbit coupling, though beyond about 20 eV a real band often breaks up into satellites. Levels that DFT puts deeper than 40 eV only keep DFT's energies, and are marked so. A level's make-up is Löwdin's, in the free atoms' orbitals.", "dipole_and_polarisability": "ωB97M-V without its VV10 term, in PySCF, with all electrons in x2c-TZVPPall and diffuse functions. The polarisability is the electronic part alone, from the dipole in small static fields."}, "checks_against_measurements": ["On 13 measured peak cross sections of main-group molecules (etchants, CO2 and halides of Si, Ga, Ge and Sn), BEB on Hartree–Fock's levels is off by a mean of 1.54 Å² (20.6%), and it misses the limits that were set beforehand (20% in values, 50% in their differences, and 85% of those with the right sign). Its mean signed error is -9.8%, and its largest is 3.71 Å². Its differences between related molecules are 38% off, and 10 of the 11 that are clearly not zero have the right sign. On those 13, BEB on G₀W₀'s levels is off by 22.7%, and misses the limits too. On 7 more (alcohols, oxides of nitrogen and C2H2), which are too few to judge, the two are off by 12.5% and 20.6%, or 16.1% and 19.5% with a rough value for SiMe4.", "The rates, and the cross sections away from the peak, aren't checked.", "On 240 measured photoelectron bands up to 20 eV, of 50 small closed-shell molecules with no metal (matched in order), G₀W₀ is off by a mean of 0.24 eV (1.6%) and at most 1.0 eV, which passes the limit of 3% that was set beforehand. On 58 measured first bands of closed shells, many with heavy atoms, G₀W₀ is off by a mean of 0.15 eV (1.3%) and at most 0.5 eV, which passes the limit of 3% that was set beforehand. Radicals' aren't checked.", "On 16 measured polarisabilities (of hydrides, halides, three metallocenes and OsO4), ωB97M-V is off by a mean of 0.31 Å³ (3.6%), which passes the limit of 6% that was set beforehand, as do its trends. It had no case like this one, so this counts as unchecked."], "vertical_ionisation_energy_eV": {"ωB97M-V": 11.01, "PBE0-D3(BJ)": 10.42, "r²SCAN-D4": 10.05, "B2GP-PLYP-D3(BJ)": 10.85, "CCSD(T)": 11.05}, "Hartree–Fock_orbitals_[binding_eV,kinetic_eV,electrons]": [[12.0, 25.0, 6, "moved to the ionisation energy"], [12.1, 24.5, 4], [12.2, 28.5, 2], [13.2, 23.5, 2], [13.2, 28.5, 4], [15.4, 24.6, 2], [15.6, 32.2, 4], [16.3, 27.7, 2], [17.9, 35.5, 2], [18.9, 29.0, 2], [20.1, 32.7, 2], [25.1, 39.2, 2], [27.3, 41.9, 2], [27.9, 54.6, 6], [29.1, 121.7, 4], [30.0, 79.7, 6], [35.1, 47.7, 2], [98.6, 89.6, 6], [145.8, 59.6, 2], [307.5, 435.9, 4], [425.9, 601.9, 2]], "BEB_cross_section_Å²": {"12 eV": 0.357, "15 eV": 2.63, "20 eV": 7.14, "30 eV": 13.5, "50 eV": 19.0, "70 eV": 20.3, "100 eV": 19.8, "200 eV": 15.8, "500 eV": 9.4, "1000 eV": 5.74}, "its_peak": {"eV": 75, "Å²": 20.3}, "BEB_rate_coefficient_for_Maxwellian_electrons_m³_per_s": {"kT = 2 eV": {"value": 3.6e-16, "with_the_methods'_highest_and_lowest_ionisation_energies": [3.5e-16, 5.3e-16]}, "kT = 3 eV": {"value": 3.4e-15, "with_the_methods'_highest_and_lowest_ionisation_energies": [3.4e-15, 4.4e-15]}, "kT = 5 eV": {"value": 2.5e-14, "with_the_methods'_highest_and_lowest_ionisation_energies": [2.5e-14, 2.9e-14]}, "kT = 10 eV": {"value": 1.4e-13, "with_the_methods'_highest_and_lowest_ionisation_energies": [1.3e-13, 1.5e-13]}}, "on_G₀W₀'s_levels": {"G₀W₀_levels_[binding_eV,kinetic_eV,electrons,make-up]": [[11.3, 24.8, 6, "98% Cl 3p"], [11.3, 27.7, 6, "89% Cl 3p"], [12.3, 32.3, 2, "42% Cl 3p, 25% N 2p"], [12.4, 24.4, 4, "86% Cl 3p"], [14.7, 29.7, 2, "32% C 2p, 30% H 1s"], [14.7, 33.2, 2, "54% C 2p, 33% H 1s"], [14.8, 26.7, 2, "33% Cl 3p, 23% C 2p"], [15.5, 28.2, 2, "60% C 2p, 36% H 1s"], [16.8, 36.8, 2, "45% C 2p, 32% N 2p"], [17.5, 29.0, 2, "40% C 2p, 27% N 2p"], [18.6, 33.7, 2, "37% N 2p, 32% C 2p"], [22.6, 41.0, 2, "35% H 1s, 27% C 2s"], [23.6, 67.1, 4, "42% In 4d, 42% Cl 3s"], [24.2, 75.9, 2, "54% In 4d, 36% Cl 3s"], [24.4, 49.7, 2, "35% C 2s, 22% H 1s"], [25.3, 117.3, 4, "96% In 4d"], [25.5, 55.5, 2, "50% Cl 3s, 42% In 4d"], [25.7, 64.7, 4, "52% In 4d, 42% Cl 3s"], [30.3, 48.4, 2, "49% N 2s"], [86.1, 89.8, 6, "100% In 4p", "DFT's"], [129.2, 60.4, 2, "99% In 4s", "DFT's"], [281.4, 435.5, 4, "99% C 1s", "DFT's"], [394.7, 601.4, 2, "100% N 1s", "DFT's"]], "BEB_cross_section_Å²": {"12 eV": 0.474, "15 eV": 3.22, "20 eV": 8.27, "30 eV": 15.3, "50 eV": 21.2, "70 eV": 22.4, "100 eV": 21.8, "200 eV": 17.3, "500 eV": 10.2, "1000 eV": 6.24}, "its_peak": {"eV": 73, "Å²": 22.4}, "BEB_rate_coefficient_for_Maxwellian_electrons_m³_per_s": {"kT = 2 eV": 4.4e-16, "kT = 3 eV": 4.1e-15, "kT = 5 eV": 2.9e-14, "kT = 10 eV": 1.5e-13}, "agreement": "Its first level, at 11.19 eV, is 2% above ωB97M-V's vertical ionisation energy without its spin–orbit shift. Its peak is 10% above that on Hartree–Fock's levels, and its rate at kT = 3 eV is 19% above theirs."}, "in_ωB97M-V": {"dipole_moment_D": 6.32, "mean_polarisability_Å³": 16.5}, "atoms_in_ωB97X-D3(BJ)_Å": "In 0.000 0.000 0.000; Cl 0.351 -0.575 -2.224; Cl -0.487 -1.713 1.492; Cl -0.948 2.077 0.429; C 2.664 1.551 -0.190; N 2.129 0.414 0.587; C 2.944 -0.810 0.444; H 2.034 2.435 -0.019; H 3.705 1.772 0.096; H 2.629 1.293 -1.258; H 2.096 0.674 1.570; H 2.514 -1.607 1.065; H 3.989 -0.627 0.742; H 2.917 -1.128 -0.608", "run_times": ["ωB97X-D3(BJ) relaxations of a neutral species, with its vibrations, and its single points in four functionals and with spin–orbit coupling, and its ions at that structure, its Hartree–Fock orbitals and its dipole in small fields, in PySCF (14 atoms): 1,081 s on 8 vCPUs (AMD EPYC).", "ωB97X-D3(BJ) single points of a neutral and its cation, with the neutral's Hartree–Fock orbitals and G0W0 levels, in PySCF (14 atoms): 182 s on 8 vCPUs (AMD EPYC)."]}